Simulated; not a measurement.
{"formula": "Sr6CrRu2O12", "space_group": "C2/m", "property": "Bader charges", "method": {"name": "r²SCAN+U (U = 1 eV on Cr), with Bader's analysis of the density", "program": "our DFT code", "known_error": "In our tests on over 100 crystals, our DFT code's and VASP's mean charges of an element differed by 0.01 e in the median, and by about 0.3 e at most, in perchlorates, where our DFT code's match a calculation with all the electrons."}, "notes": ["Sites are numbered by element in the order of the structure's list, and are given only where an element's atoms differ by 0.05 e or more.", "A Bader charge is not an oxidation state: in a salt it's usually smaller, and in an alloy it also counts how the atoms share the space.", "Our own script averages the atoms' charges, and gives any maximum of the density on a bond between two like atoms of a non-metal or metalloid to those atoms.", "Electrons between the atoms, as in an electride, count as an atom's unless the density has a maximum there.", "The remaining notes are on the crystal's structure and ground state.", "r²SCAN+U can choose the wrong magnetic order, or give one to a crystal that really has none."], "caution": "The crystal's structure or ground state is in some doubt; see the notes after the results.", "structure": {"cell": {"a": 16.472, "b": 5.49, "c": 6.868, "beta": 113.56}, "sites": [["Sr", "4i", 0.1152, 0, 0.7077], ["Sr", "4i", 0.2115, 0, 0.289], ["Sr", "4i", 0.4517, 0, 0.7117], ["Cr", "2a", 0, 0, 0], ["Ru", "4i", 0.3346, 0, 1.0004], ["O", "4e", 0.25, 0.25, 0], ["O", "4i", 0.0541, 0, 0.3218], ["O", "4i", 0.2804, 0, 0.6809], ["O", "4i", 0.3862, 0, 0.3186], ["O", "8j", 0.083, 0.2502, -0.0002]], "relaxed_in": "r²SCAN+U (U = 1 eV on Cr)", "starting_structure": "a guess, made by putting other elements into another crystal's structure, and relaxing or resizing it with learned potentials"}, "values": {"mean_charges_e": {"Sr": 1.59, "Cr": 1.9, "Ru": 1.94, "O": -1.28}, "charges_of_unlike_sites_e": {"O1": -1.18, "O2": -1.43, "O3": -1.31, "O4": -1.3, "O5": -1.23}, "mean_basin_volumes_Å3": {"Sr": 16.3, "Cr": 7.2, "Ru": 9.8, "O": 13.4}}, "ground_state": {"method": "r²SCAN+U", "program": "our DFT code", "energy_above_hull_meV_per_atom": 6, "magnetic_order": "ferrimagnetic", "kind_of_order_is_decided_in_this_method": false}, "notes_on_the_results": {"notes": ["The remaining notes are on the crystal's structure and ground state.", "The magnetic order is undecided, since the lowest states are too close to rank with confidence.", "The crystal comes out as a metal with its U, which suits insulators: a U favours moments, and an order of charges or orbitals that would open a gap can be missed.", "The ground state leaves out spin–orbit coupling, which is strong on Ru, and can change or remove the moments, and with them the order and any gap."]}, "run_times": {"this_property": ["Our DFT code, r²SCAN+U single point with Bader charges (21 atoms, 315 k-points, spin-polarised): 78 s on 16 vCPUs (AMD EPYC)."]}}